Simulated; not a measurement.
{"formula": "Mn5O8", "space_group": "R-3m", "property": "magnetic ground state among collinear orders", "method": {"name": "r²SCAN+U (U = 1.7 eV on Mn)", "program": "dft", "known_error": "On oxides and halides with a U in our tests, it told rightly whether a magnet has a net moment or is an antiferromagnet in 158 of 184, missed measured ordered moments by 0.3 μB on average, and gave an order to 10 of 11 that really have none. Its competing phases and elements may have used any of our builds. Put on one zero, their energies agreed within 0.13 meV per atom in nine of ten, but about one magnetic run in fifty ended in another state."}, "notes": ["The moments are spins alone, and a site's is that within a sphere whose radius is about 0.4 of its atom's shortest bond.", "A label such as Mn1 counts that element's sites, in the structure's order.", "In our tests on oxides of divalent Mn or Ni, the gap in r²SCAN with a U was mostly too narrow, by up to 1.8 eV."], "caution": "Some of these results are doubtful; see the notes after them.", "values": {"magnetic_order": "ferrimagnetic", "kind_of_order_is_decided_in_this_method": false, "net_moment_μB_per_formula_unit": 9.0, "magnetisation_T": 0.68, "site_moments_μB": {"Mn1": 4.26, "Mn2": -4.13, "Mn3": 2.71, "O1": -0.09, "O2": -0.04}, "list_of_orders": [{"order": "spins opposed in all of the Mn2–Mn3 pairs at 2.95 Å, all of the Mn1–Mn3 pairs at 3.07 Å and none of the Mn1–Mn2 pairs at 4.26 Å", "energy_meV_per_magnetic_atom": -15.1}, {"order": "the ground state's order (spins opposed in all of the Mn2–Mn3 pairs at 2.95 Å, none of the Mn1–Mn3 pairs at 3.07 Å and all of the Mn1–Mn2 pairs at 4.26 Å)", "energy_meV_per_magnetic_atom": -12.6}, {"order": "spins opposed in all of the Mn2–Mn3 pairs at 2.95 Å, half of the Mn1–Mn3 pairs at 3.07 Å and half of the Mn1–Mn2 pairs at 4.26 Å", "energy_meV_per_magnetic_atom": -10.5}, {"order": "parallel spins", "energy_meV_per_magnetic_atom": 0}]}, "structure": {"cell": {"a": 5.861, "c": 15.595}, "sites": [["Mn", "3a", 0, 0, 0], ["Mn", "3b", 0, 0, 0.5], ["Mn", "9d", 0.5, 0, 0.5], ["O", "6c", 0, 0, 0.2287], ["O", "18h", 0.1506, 0.8494, 0.1011]], "relaxed_in": "r²SCAN+U (U = 1.7 eV on Mn)", "starting_structure": "a calculated one from the Alexandria database"}, "ground_state": {"method": "r²SCAN+U", "program": "dft", "energy_above_hull_meV_per_atom": 100}, "notes_on_the_results": {"notes": ["By their coarse meshes of k-points, the list's energies can be several meV off.", "The crystal lies 100 meV per atom above another structure of this formula, a measured one (COD 1514100) in space group C2/m.", "The magnetic order is undecided, since the runs disagree on how the lowest states rank. One of them has a net moment of 0.6 μB per formula unit, and the values are for another. Spins are opposed in all of the Mn2–Mn3 pairs at 2.93 Å and in none of the Mn3–Mn3 pairs at 2.93 Å. The pairs that O bridges at over 140° are Mn–O–Mn at 4.27 Å (163°), all opposed.", "This is the lowest state found from 11 collinear starts. The list's distances and energies, per Mn, are from rougher runs with fewer k-points, on the structure relaxed from parallel spins. With the two compared states relaxed and with the full k-points, this state lies 18.5 meV per Mn below parallel spins. The order that is lowest in the list has no final run to set against this one, so the pattern of the opposed spins is in doubt. The list leaves out further states, from −6.1 up.", "The electrons with a U may settle in several states, and this is the lowest that a search found in this cell."]}}